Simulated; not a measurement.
{"formula": "NiPt6Zn5", "space_group": "Immm", "property": "magnetic ground state among collinear orders", "method": {"name": "r²SCAN", "program": "dft", "known_error": "On metals of V to Ni other than oxides and halides in our tests, it told rightly whether a magnet has a net moment or is an antiferromagnet in 82 of 96, made strong magnets' net moments 14% too large on average, and gave moments to 13 of 22 that have no magnetic order. Its competing phases and elements may have used any of our builds. Put on one zero, their energies agreed within 0.13 meV per atom in nine of ten, but about one magnetic run in fifty ended in another state."}, "notes": ["The moments are spins alone, and a site's is that within a sphere whose radius is about 0.4 of its atom's shortest bond.", "The values with spin–orbit coupling rest on a further run, with no atom moved and the spins started along c. All the others leave it out.", "Plain r²SCAN's moments in the antiferromagnetic metals that we tested were about right where the measured ones are large, but 1 to 2 μB too high where those are about 2 μB or less. Plain r²SCAN also gives moments, small or large, to many metals that have no magnetic order."], "caution": "Some of these results are doubtful; see the notes after them.", "values": {"magnetic_order": "antiferromagnetic", "kind_of_order_is_decided_in_this_method": false, "net_moment_μB_per_formula_unit": 0.0, "site_moments_μB": {"Ni": [0.96, -0.96]}, "with_spin_orbit": {"sizes_of_spin_moments_μB": {"Ni": 0.9}}, "without_it_on_the_same_k_points": {"sizes_of_spin_moments_μB": {"Ni": 0.93}}, "list_of_orders": [{"order": "the ground state's order (spins opposed in all of the Ni–Ni pairs at 4.01 Å, all at 6.96 Å and half at 7.23 Å)", "energy_meV_per_magnetic_atom": -7.8}, {"order": "spins opposed in none of the Ni–Ni pairs at 4.01 Å, all at 6.96 Å and half at 7.23 Å", "energy_meV_per_magnetic_atom": -4.2}, {"order": "parallel spins", "energy_meV_per_magnetic_atom": 0}, {"order": "spins opposed in all of the Ni–Ni pairs at 4.01 Å, none at 6.96 Å and half at 7.23 Å", "energy_meV_per_magnetic_atom": 0.0}]}, "structure": {"cell": {"a": 4.009, "b": 6.98, "c": 11.996}, "sites": [["Ni", "2a", 0, 0, 0], ["Pt", "4h", 0, 0.2508, 0.5], ["Pt", "8l", 0, 0.2492, 0.1664], ["Zn", "2d", 0.5, 0, 0.5], ["Zn", "4i", 0, 0, 0.3336], ["Zn", "4j", 0.5, 0, 0.1627]], "relaxed_in": "r²SCAN", "starting_structure": "a calculated one from the Alexandria database"}, "ground_state": {"method": "r²SCAN", "program": "dft", "energy_above_hull_meV_per_atom": 6}, "notes_on_the_results": {"notes": ["By their coarse meshes of k-points, the list's energies can be several meV off.", "The magnetic order is undecided, since the lowest states are too close to rank with confidence. One of them has a net moment of 1.0 μB per formula unit, and the values are for another. Spins are opposed in all of the Ni–Ni pairs at 4.01 Å. The spins form alternating (110) layers, 3.5 Å apart.", "This is the lowest state found from six collinear starts. The list's distances and energies, per Ni, are from rougher runs with fewer k-points, on the structure relaxed from parallel spins. With the two compared states relaxed and with the full k-points, this state lies 1.1 meV per Ni below parallel spins. The list leaves out further states, from +18.2 up.", "By our own fit to the orders' energies, the couplings compete. So a non-collinear order, which this search leaves out, may be lower."]}}